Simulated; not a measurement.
{"formula": "SrZnO2", "space_group": "P3_121", "property": "band gap", "method": {"name": "HSE06, without phonons or spin–orbit coupling, but for the values that name the coupling", "program": "dft", "known_error": "In our tests on 31 oxides and halides of Zn, Cd, Ga, In, Ge, Sn or Sb, HSE06's gap was nearly always narrower than the measured one, by 0.55 eV on average."}, "values": {"band_gap_eV": 3.85, "gap_type": "direct", "valence_top_at": "Γ", "conduction_bottom_at": "Γ", "least_direct_gap_eV": 3.85, "band_gap_with_spin_orbit_eV": 3.84}, "measured": ["Measured on SrZnO2 (Pnma): band gap 3.95 eV (nanostructure, optical absorption edge)."], "structure": {"cell": {"a": 5.681, "c": 6.517}, "sites": [["Sr", "3a", 0.3485, 0, "1/3"], ["Zn", "3b", 0.4061, 0, "5/6"], ["O", "6c", 0.0986, 0.6866, 0.9464]], "relaxed_in": "r²SCAN", "starting_structure": "a calculated one from the Alexandria database"}, "ground_state": {"method": "r²SCAN", "program": "dft", "energy_above_hull_meV_per_atom": 27, "band_gap_eV": 2.74, "magnetic_order": "none"}, "notes_on_the_results": {"notes": ["The gap with spin–orbit coupling is HSE06's, less the 0.01 eV that the coupling takes from the gap in r²SCAN on this structure.", "The remaining notes are on the crystal's structure and ground state.", "The crystal lies 27 meV per atom above another structure of this formula, a measured one (COD 1540012) in space group Pnma."]}, "run_times": {"this_property": ["HSE06 single point with band energies (12 atoms, 4×4×4 k-mesh, bands at 1 k-point): 24 s on 16 vCPUs (AMD EPYC).", "r²SCAN+SOC single point with band energies (12 atoms, 4×4×4 k-mesh, with a search for the band edges over many further k-points): 16 s on 16 vCPUs (AMD EPYC).", "Together these used 11 vCPU-minutes.", "Of these, the runs added for a study of the band edges with spin–orbit coupling (methods run: r²SCAN+SOC) used 4.3 vCPU-minutes.", "A calculation may also rest on runs that weren't added for it."]}}